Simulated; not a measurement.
{"formula": "InAlP2", "space_group": "I-42d", "property": "Bader charges", "method": {"name": "r²SCAN, with Bader's analysis of the density", "program": "our DFT code", "known_error": "In our tests on over 100 crystals, our DFT code's and VASP's mean charges of an element differed by 0.01 e in the median, and by about 0.3 e at most, in perchlorates, where our DFT code's match a calculation with all the electrons."}, "notes": ["A Bader charge is not an oxidation state: in a salt it's usually smaller, and in an alloy it also counts how the atoms share the space.", "Our own script averages the atoms' charges, and gives any maximum of the density on a bond between two like atoms of a non-metal or metalloid to those atoms.", "The remaining notes are on the crystal's structure and ground state.", "The gap in r²SCAN is typically 20 to 30% too narrow, by our tests."], "structure": {"cell": {"a": 5.691, "c": 11.327}, "sites": [["In", "4a", 0, 0, 0], ["Al", "4b", 0, 0, 0.5], ["P", "8d", 0.2773, 0.25, 0.125]], "relaxed_in": "r²SCAN", "starting_structure": "a calculated one from the Alexandria database"}, "values": {"mean_charges_e": {"In": 0.97, "Al": 2.19, "P": -1.58}, "mean_basin_volumes_Å3": {"In": 20.9, "Al": 6.4, "P": 32.2}}, "ground_state": {"method": "r²SCAN", "program": "our DFT code", "energy_above_hull_meV_per_atom": 0, "magnetic_order": "none"}, "run_times": {"this_property": ["Our DFT code, r²SCAN single point with Bader charges (8 atoms, 200 k-points): 17 s on 4 vCPUs (AMD EPYC)."]}}